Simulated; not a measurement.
{"formula": "SrY2Sn9", "space_group": "P4/mmm", "property": "optical response and colour of a metal", "method": {"name": "r²SCAN", "program": "dft", "known_error": "In our tests on 21 metals, its reflectance near 633 nm missed the measured one by 4 percentage points in the median, but by 19 to 28 in copper, TiN and AuAl₂, and in an earlier test by 38 in VN."}, "notes": ["The spectrum is that of independent particles, without local fields or spin–orbit coupling. The free electrons' damping isn't calculated, but taken as 0.1 eV. The transitions between bands are smeared by 0.1 eV, and their lifetimes, which would smooth peaks and dips, are left out.", "A reflectance is a flat surface's at normal incidence, and the colour is that of its mirror reflection in daylight. They and ε are means over polarisations. The film is free-standing and has that mean ε, and the sunlight is AM1.5G. The sphere is far smaller than the wavelength, and a value for a range is a mean over photon energy.", "The lowest plasmon is taken as the first energy at which ε₁ rises through zero with an ε₂ under 2, or under 5 if that zero is sharp. The strongest peak of energy loss can lie far higher. Over 8 eV ε₁ often grazes zero, so the plasmon can be many eV wide, and another zero could have counted. Its energy hasn't been tested against measurement.", "The remaining notes are on the crystal's structure and ground state.", "r²SCAN puts grey tin, the reference for Sn, about 0.1 eV per atom too far below white tin, the metal (against the real difference in Mehl et al., arXiv:2010.07168). So a metal's formation energy can be about 0.1 eV too high for each Sn atom, as our fit to measured intermetallics also finds, with a wide scatter. That changes its energy above the hull only where elemental Sn is a competing phase."], "structure": {"cell": {"a": 4.77, "c": 14.078}, "sites": [["Sr", "1a", 0, 0, 0], ["Y", "2g", 0, 0, 0.3377], ["Sn", "1c", 0.5, 0.5, 0], ["Sn", "2e", 0, 0.5, 0.5], ["Sn", "2h", 0.5, 0.5, 0.3362], ["Sn", "4i", 0, 0.5, 0.1737]], "relaxed_in": "r²SCAN", "starting_structure": "a guess, made by putting other elements into a known structure and scaling its cell"}, "values": {"unscreened_plasma_energy_of_free_electrons_eV": 6.29, "polarisation_of_plasmon_and_onset": "none, as they are those of the mean ε", "lowest_plasmon_eV": 13.51, "interband_onset_eV": null, "reflectance_percent": {"450 nm": 72, "550 nm": 75, "633 nm": 78, "650 nm": 78}, "permittivity_at_633_nm": {"ε1": -24, "ε2": 22}, "interband_ε2": {"0.5 eV": 87, "0.75 eV": 69, "1 eV": 67, "1.25 eV": 48, "1.5 eV": 37, "2 eV": 21, "3 eV": 11, "5 eV": 6.1}, "plasmonic_quality_−ε1/ε2_at_633_nm": 1.1, "colour_CIELAB": {"L*": 90, "a*": 0, "b*": 3, "C*": 3}, "sunlight_absorbed_by_an_opaque_piece_percent": 22, "daylight_through_a_10_nm_film_percent": 18, "width_of_hyperbolic_range_eV": 0.0, "absorption_of_a_small_sphere_in_water_um2_per_um3": {"400 to 700 nm": 11, "700 to 1350 nm": 2.2}, "mean_interband_ε2_from_800_to_2500_nm": 60}, "ground_state": {"method": "r²SCAN", "program": "dft", "energy_above_hull_meV_per_atom": 76, "magnetic_order": "none"}, "notes_on_the_results": {"notes": ["With the transitions between bands, the lowest plasmon lies at 13.51 eV, where the mean ε₁ rises through zero and ε₂, with the free electrons' part, is 0.18.", "The mean ε₂ of the transitions between bands is already over 1 at 0.3 eV, the lowest energy that is looked at, so no onset is given. A clear window, in which it stays under 1 just above the plasmon, is looked for only where the plasmon lies under 5 eV.", "The absorption of a small sphere of it in water has no strong, clear peak between 0.5 and 5 eV, but rises to 82 μm² per μm³ by 5 eV. The sphere's plasmon needs ε₁ near −3.5 and a small ε₂."]}, "run_times": {"this_property": ["r²SCAN single point with independent-particle optics (12 atoms, 243 k-points, 184 bands, k·p interpolation between the k-points): 2.7 min on 4 vCPUs (AMD EPYC)."]}}